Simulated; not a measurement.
{"formula": "CuFeAlO4", "space_group": "P2_1", "property": "magnetic ground state among collinear orders", "method": {"name": "r²SCAN+U (U = 2.5 eV on Fe)", "program": "dft", "known_error": "On oxides and halides with a U in our tests, it told rightly whether a magnet has a net moment or is an antiferromagnet in 158 of 184, missed measured ordered moments by 0.3 μB on average, and gave an order to 10 of 11 that really have none. Its competing phases and elements may have used one too. Put on one zero, their energies agreed within 0.13 meV per atom in nine of ten, but about one magnetic run in fifty ended in another state."}, "notes": ["The moments are spins alone, and a site's is that within a sphere whose radius is about 0.4 of its atom's shortest bond.", "A label such as Cu2 counts that element's sites, in the structure's order.", "r²SCAN binds monovalent Cu in oxides too weakly against divalent Cu and the metal, by about 0.1 eV for each Cu atom in our test against measurement. So it makes Cu₂O unstable against CuO and Cu, though the real one is stable."], "caution": "Some of these results are doubtful; see the notes after them.", "structure": {"cell": {"a": 5.733, "b": 8.369, "c": 5.788, "beta": 91.06}, "sites": [["Cu", "2a", 0.0025, 0, 0.2526], ["Cu", "2a", 0.2484, 0.7437, 0.5017], ["Fe", "2a", 0.2467, 0.1199, 0.7528], ["Fe", "2a", 0.2586, 0.3771, 0.2437], ["Al", "2a", 0.2495, 0.7489, 0.0012], ["Al", "2a", 0.497, 0.4966, 0.7495], ["O", "2a", 0.0141, 0.762, 0.7784], ["O", "2a", 0.0346, 0.7332, 0.2433], ["O", "2a", 0.258, 0.4944, 0.5249], ["O", "2a", 0.2634, 0.5183, 0.9782], ["O", "2a", 0.2626, 0.9816, 0.0208], ["O", "2a", 0.2678, 0.0008, 0.4738], ["O", "2a", 0.4763, 0.7324, 0.7571], ["O", "2a", 0.4979, 0.7667, 0.2231]], "relaxed_in": "r²SCAN+U (U = 2.5 eV on Fe)", "starting_structure": "a calculated one from the Open Quantum Materials Database"}, "values": {"magnetic_order": "antiferromagnetic", "kind_of_order_is_decided_in_this_method": true, "net_moment_μB_per_formula_unit": 0.0, "site_moments_μB": {"Cu2": [0.67, -0.67], "Cu1": [0.66, -0.66], "Fe2": [3.71, -3.71], "Fe1": [3.76, -3.76], "O6": [0.09, -0.09], "O1": [0.22, -0.22], "O2": [0.07, -0.07], "O8": [0.16, -0.16], "O4": [0.04, -0.04], "O5": [0.05, -0.05]}, "list_of_orders": [{"order": "the ground state's order (spins opposed in half of the Cu–Cu pairs at 2.94 Å, 3/4 of the Cu–Fe pairs at 3.38 Å, all of the Fe–Fe pairs at 3.55 Å and half at 3.58 Å)", "energy_meV_per_magnetic_atom": -62}, {"order": "spins opposed in half of the Cu–Cu pairs at 2.94 Å, 3/4 of the Cu–Fe pairs at 3.38 Å, half of the Fe–Fe pairs at 3.55 Å and half at 3.58 Å", "energy_meV_per_magnetic_atom": -59}, {"order": "Cu opposed to Fe (spins opposed in none of the Cu–Cu pairs at 2.94 Å, all of the Cu–Fe pairs at 3.38 Å, none of the Fe–Fe pairs at 3.55 Å and none at 3.58 Å)", "energy_meV_per_magnetic_atom": -58}, {"order": "spins opposed in all of the Cu–Cu pairs at 2.94 Å, half of the Cu–Fe pairs at 3.38 Å, none of the Fe–Fe pairs at 3.55 Å and all at 3.58 Å", "energy_meV_per_magnetic_atom": -48}, {"order": "parallel spins", "energy_meV_per_magnetic_atom": 0}]}, "ground_state": {"method": "r²SCAN+U", "program": "dft", "energy_above_hull_meV_per_atom": 53}, "notes_on_the_results": {"notes": ["By their coarse meshes of k-points, the list's energies can be several meV off.", "The crystal's relaxation began in space group P4_122 with 28 atoms in the primitive cell, and didn't keep that symmetry.", "Spins are parallel out to 2.89 Å, and opposed in all of the Cu1–Cu2 pairs at 2.93 Å and in all of the Cu2–Fe1 pairs at 3.34 Å.", "This is the lowest state found from 20 collinear starts. The list's distances and energies, per Cu or Fe atom, are from rougher runs with fewer k-points, on the structure relaxed from parallel spins. With the two compared states relaxed and with the full k-points, this state lies 67 meV per Cu or Fe atom below parallel spins. The list leaves out further states, from −57 up.", "The crystal has moments on Cu, which has no U, and in our tests on such compounds the gap in r²SCAN+U was typically a third of HSE06's."]}}